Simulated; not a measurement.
{"formula": "TlAc2OsO8", "space_group": "P-1", "property": "refractive index and optical absorption", "method": {"name": "r²SCAN by independent particles, moved to HSE06's gap, without excitons, local fields, phonons or spin–orbit coupling", "program": "dft", "known_error": "We have no test on magnets, and in our tests on 54 other crystals with direct gaps over 1.2 eV, it missed the refractive index measured below the gap by 3% on average."}, "notes": ["Spin–orbit coupling, which is left out, may change the gap and this spectrum.", "The onsets share the error of HSE06's gap. In our one test on a magnet of a 4d or 5d metal HSE06's gap was about 2 eV wider than the measured one, and in 44 magnetic insulators of 3d metals it missed by 0.7 eV on average.", "The remaining notes are on the crystal's structure and ground state.", "The magnetic orders were compared without spin–orbit coupling, which is strong on Os, and can change which is lowest.", "r²SCAN can choose the wrong magnetic order, or give one to a crystal that really has none."], "caution": "Some of these results are doubtful; see the notes after them.", "structure": {"cell": {"a": 4.662, "b": 5.197, "c": 7.607, "alpha": 90.32, "beta": 95.42, "gamma": 93.06}, "sites": [["Tl", "1a", 0, 0, 0], ["Ac", "2i", 0.3793, 0.4854, 0.7289], ["Os", "1b", 0, 0, 0.5], ["O", "2i", 0.1498, 0.7076, 0.3894], ["O", "2i", 0.2144, 0.942, 0.7254], ["O", "2i", 0.2698, 0.3164, 0.0288], ["O", "2i", 0.2944, 0.2079, 0.4395]], "relaxed_in": "r²SCAN", "starting_structure": "a calculated one from the Alexandria database"}, "values": {"refractive_index_at_long_wavelengths": 2.47, "electronic_permittivity": 6.09, "refractive_index_at_589_nm": 2.54, "refractive_index_at_589_nm_by_polarisation": {"at 27° from a": 2.17, "at 11° from c": 2.49, "at 32° from b": 2.91}, "birefringence_at_long_wavelengths": 0.375, "birefringence_at_589_nm": 0.733, "abbe_number": null, "onset_of_direct_absorption_at_1_per_μm_eV": 1.53, "onset_above_band_gap_eV": 0.11, "onset_of_direct_absorption_at_10_per_μm_eV": 2.11, "direct_absorption_at_589_nm_per_μm": 9.9, "efficiency_of_an_ideal_solar_cell_0.5_μm_thick_by_direct_absorption_percent": 24.9}, "ground_state": {"method": "r²SCAN", "program": "dft", "energy_above_hull_meV_per_atom": 47, "magnetic_order": "antiferromagnetic"}, "notes_on_the_results": {"notes": ["Every transition is moved up by 1.07 eV, which makes the least direct gap 1.52 eV, as in HSE06. The band gap in HSE06 is 1.42 eV, and without phonons nothing is absorbed between the two.", "The transition across r²SCAN's least direct gap is forbidden or nearly so: its Kane energy 2|p|²/m is under 0.01 eV. The first transition at that point whose mean Kane energy is 1 eV or more lies 2.44 eV higher.", "Some polarisation reaches 1 per μm at 1.52 eV, and at 1.77 eV all of them do, a spread of 0.24 eV. The first polarisation lies at 35° from b and the last nearly perpendicular to the ab plane, 84° apart.", "Up to 9 eV, the mean ε₂, smoothed by 0.1 eV, has peaks of 1.9 at 2.0 eV, 8.3 at 3.6 eV and 2.9 at 6.6 eV.", "Light of 589 nm lies above the direct gap, so the index there is the real part of a complex one, which we haven't tested and which can change fast with the wavelength. The mean index rises by 0.0566 from 656 to 486 nm, for an Abbe number of 26.9, which doesn't count, since the crystal absorbs at or near those wavelengths.", "Sunlight (AM1.5G) offers 32.0 mA/cm² above the band gap of 1.42 eV, of which a film 500 nm thick on a mirror, with no reflection at its front, absorbs 24.2 by direct transitions. With only the radiative loss of a perfect absorber with that gap, a film's efficiency would be 24.9%. That is as uncertain as the absorption near the edge.", "The shift exceeds the gap that it corrects, so the strength of the absorption near the edge is uncertain. Where that absorption is strong, the index is uncertain too, even at long wavelengths. In a magnet one shift for all transitions is crude, and those within an ion's own shell, which colour many such crystals, are missing. With Tl, spin–orbit coupling could lower the edge by anything from almost nothing to about 1.2 eV, and no value from this spectrum is corrected for that. If p, d or f levels of Tl and Os form a band edge, spin–orbit coupling mixes them, which can brighten a weak or forbidden transition, though not one that parity forbids, and can shrink the spread between polarisations.", "HSE06 can hold up moments and open a false gap in a compound of a 4d or 5d metal that is really a metal, as many ruthenates and molybdates are.", "The remaining notes are on the crystal's structure and ground state.", "Without a U, the gap in r²SCAN of a compound with moments on an open d shell can be several times too narrow."]}, "run_times": {"this_property": ["HSE06 single point with band energies (24 atoms, 12 k-points, bands at 8 k-points, spin-polarised): 30 s on 32 vCPUs (AMD EPYC).", "r²SCAN single point with independent-particle optics, 2 runs (24 atoms, 112 k-points, spin-polarised): 1.9 min (1 k-point for the optics, 87 empty bands) and 55 min (135 empty bands, k·p interpolation between the k-points) on 16 vCPUs (Intel Xeon).", "Together these used 15 vCPU-hours."]}}